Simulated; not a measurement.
{"formula": "K2Na3SiP3", "space_group": "Pnma", "property": "surface energy and band edges", "of": {"face": "(1 0 1)", "termination": "Na, with P at 0.29 Å beneath it as cut"}, "method": {"name": "r²SCAN+rVV10 on a slab, with HSE06 for the band edges that are marked so", "program": "dft", "known_error": "In our tests on ten faces, ionisation energies were on average 0.4 eV off in HSE06 and 0.8 in r²SCAN, and up to 1.1 and 1.7 too low (MgO), and seven faces' affinities 0.3 and 0.4 eV off on average, and up to 0.9 and 1.2; the surface energy is untested."}, "notes": ["The band edges are the crystal's own, and leave out the face's states in the gap.", "The cut parts a slightly buckled plane of atoms, and a face that ends in the whole plane can have very different values.", "The slab is bare and stoichiometric. A learned potential (PET-OMat) chose its cut and starting positions, from which r²SCAN+rVV10 relaxed it, with its middle held. A reconstruction may have been missed."], "caution": "The crystal's structure or ground state is in some doubt; see the notes after the results.", "values": {"surface_energy_J_per_m2": 0.41, "ionisation_energy_eV": 3.1, "electron_affinity_eV": 2.02, "ionisation_energy_hse06_eV": 3.33, "electron_affinity_hse06_eV": 1.81, "gap_at_face_eV": 0.63, "filled_surface_states_above_valence_top_eV": 0.44, "tensile_surface_stress_averaged_over_directions_N_per_m": 0.0, "outer_atoms_move_out_from_slab_middle_A": {"Na": 0.07}}, "structure": {"cell": {"a": 14.48, "b": 4.707, "c": 13.172}, "sites": [["K", "4c", 0.0104, 0.25, 0.1401], ["K", "4c", 0.3038, 0.25, 0.5582], ["Na", "4c", 0.059, 0.25, 0.4291], ["Na", "4c", 0.0868, 0.25, 0.6795], ["Na", "4c", 0.2568, 0.25, 0.2664], ["Si", "4c", 0.2967, 0.25, 0.9143], ["P", "4c", 0.1477, 0.25, 0.8918], ["P", "4c", 0.3573, 0.25, 0.0664], ["P", "4c", 0.3889, 0.25, 0.7847]], "relaxed_in": "r²SCAN+rVV10", "starting_structure": "a measured one from the Crystallography Open Database", "slab": {"atoms": 108, "thickness_A": 29.2, "surface_cell": {"a": 4.71, "b": 19.57, "gamma": 90.0}}}, "ground_state": {"method": "r²SCAN+rVV10", "program": "dft", "energy_above_hull_meV_per_atom": 0, "magnetic_order": "none"}, "notes_on_the_results": {"notes": ["The cut breaks 6.5 K–P (3.23 to 3.31 Å) and 4.3 Na–P (2.93 to 3.01 Å) bonds per nm², besides 2.2 K–P (3.83 Å) contacts, for the two new faces together.", "The remaining notes are on the crystal's structure and ground state.", "At its size, the gap in r²SCAN+rVV10 is typically 20 to 40% too narrow, by our tests, and can be under half the real one."]}, "run_times": {"this_property": ["The learned potential PET-OMat, first guess at the structure, which DFT may not use (36 atoms): 12 s on 4 vCPUs (AMD EPYC).", "The learned potential PET-OMat, screening and relaxations of candidate slabs, 4 runs: from 2.8 min (at most 128 atoms, 1 face) to 8.1 min (at most 128 atoms, 12 faces) on 16 vCPUs (AMD EPYC), summing to 21 min.", "r²SCAN+rVV10 relaxation in a fixed cell, 7 runs (cell with vacuum): from 26 s (36 atoms, 8 k-points, 5 steps) to 2.2 min (108 atoms, 10 k-points, 5 steps) on 16 vCPUs (Intel Xeon), summing to 8.7 min.", "r²SCAN+rVV10 single point, 12 runs: from 15 s (36 atoms, 10 k-points, cell with vacuum) to 96 s (108 atoms, 12 k-points, cell with vacuum) on 16 vCPUs (Intel Xeon), summing to 7.7 min.", "r²SCAN+rVV10 single point (36 atoms, 3 k-points, cell with vacuum): 22 s on 4 vCPUs (Intel Xeon).", "r²SCAN+rVV10 single point with band energies, 5 runs: from 10 s (36 atoms, 12 k-points, bands at 1 k-point) to 3.6 min (108 atoms, 12 k-points, bands at 13 k-points, cell with vacuum) on 16 vCPUs, summing to 8.2 min.", "HSE06 single point with band energies (36 atoms, 6 k-points, bands at 2 k-points): 35 s on 32 vCPUs (Intel Xeon).", "HSE06 single point, 3 runs (cell with vacuum): from 26 s (36 atoms, 3 k-points) to 5.6 min (72 atoms, 4 k-points) on 16 vCPUs (Intel Xeon), summing to 11 min.", "Together these used 15 vCPU-hours.", "These runs were for 4 cuts of its faces together."]}}